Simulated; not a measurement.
{"formula": "CrAm2SbO7", "space_group": "Imma", "property": "magnetic ground state among collinear orders", "method": {"name": "r²SCAN+U (U = 1 eV on Cr)", "program": "dft", "known_error": "On oxides and halides with a U in our tests, it told rightly whether a magnet has a net moment or is an antiferromagnet in 158 of 184, missed measured ordered moments by 0.3 μB on average, and gave an order to 10 of 11 that really have none."}, "notes": ["The moments are spins alone, and a site's is that within a sphere whose radius is about 0.4 of its atom's shortest bond.", "A label such as Am1 counts that element's sites, in the structure's order.", "The values with spin–orbit coupling rest on a further run, with no atom moved and the spins started along c. All the others leave it out.", "Nearly all the compounds of Am from which the hull is built are copies of like elements' compounds, so a missing competing phase is likelier than usual.", "A partly filled 5f shell has several states in r²SCAN, and a calculation can end in one that is up to 0.1 eV per atom above the lowest, with another gap and another ranking of the magnetic orders. In our tests against measurement, r²SCAN bound trivalent americium too weakly, by about 0.8 eV for each Am atom, and tetravalent by 0.4. So it can make americium divalent where it really isn't.", "The moments on americium are the spins alone, without the orbital moment. In trivalent americium, the usual kind, the orbital moment cancels the spin, so americium may really have no moment.", "r²SCAN puts the filled 5f levels of americium too high and the empty ones too low, so the real gap may be much wider than r²SCAN's, as it was by 1.5 to 2 eV in our tests of three dioxides.", "The ground state's two gaps alone don't show whether spin–orbit coupling has inverted the bands."], "caution": "Some of these results are doubtful; see the notes after them.", "structure": {"cell": {"a": 7.322, "b": 7.381, "c": 10.323}, "sites": [["Cr", "4c", 0.25, 0.25, 0.25], ["Am", "4a", 0, 0, 0], ["Am", "4d", 0.25, 0.25, 0.75], ["Sb", "4b", 0, 0, 0.5], ["O", "4e", 0, 0.25, 0.1636], ["O", "4e", 0, 0.25, 0.5769], ["O", "4e", 0, 0.25, 0.8723], ["O", "16j", 0.1998, 0.0437, 0.3748]], "relaxed_in": "r²SCAN+U (U = 1 eV on Cr)", "starting_structure": "a guess, made by putting other elements into another crystal's structure, with its cell estimated from like compounds, by learned potentials and a fit to DFT's volumes"}, "values": {"magnetic_order": "ferrimagnetic", "kind_of_order_is_decided_in_this_method": true, "net_moment_μB_per_formula_unit": 9.0, "magnetisation_T": 0.75, "site_moments_μB": {"Cr": -2.49, "Am1": 5.34, "Am2": 5.32, "O1": -0.04, "O3": -0.07}, "with_spin_orbit": {"sizes_of_spin_moments_μB": {"Cr": 2.49, "Am": 5.15}, "net_spin_moment_μB_per_formula_unit": 8.7}, "without_it_on_the_same_k_points": {"sizes_of_spin_moments_μB": {"Cr": 2.49, "Am": 5.33}, "net_spin_moment_μB_per_formula_unit": 9.0}, "list_of_orders": [{"order": "the ground state's order (spins opposed in none of the Cr–Cr pairs at 3.66 Å, all of the Am1–Cr pairs at 3.66 Å and all of the Am2–Cr pairs at 3.69 Å)", "energy_meV_per_magnetic_atom": -1.5}, {"order": "parallel spins", "energy_meV_per_magnetic_atom": 0}, {"order": "spins opposed in all of the Cr–Cr pairs at 3.66 Å, half of the Am1–Cr pairs at 3.66 Å and half of the Am2–Cr pairs at 3.69 Å", "energy_meV_per_magnetic_atom": 1.7}]}, "ground_state": {"method": "r²SCAN+U", "program": "dft", "energy_above_hull_meV_per_atom": 0}, "notes_on_the_results": {"notes": ["By their coarse meshes of k-points, the list's energies can be several meV off.", "Spins are opposed in all of the Am1–Cr pairs at 3.66 Å and in none of the Am1–Am1 pairs at 3.69 Å.", "This is the lowest state found from 29 collinear starts. The list's distances and energies, per Cr or Am atom, are from rougher runs with fewer k-points, on the structure relaxed from parallel spins. With the two compared states relaxed and with the full k-points, this state lies 1.5 meV per Cr or Am atom below parallel spins. The list leaves out further states, from +3.3 up.", "The electrons with a U may settle in several states, and this is the lowest that a search found in this cell."]}}